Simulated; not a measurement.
{"formula": "Zn(NO3)2", "space_group": "Pa-3", "property": "electric field gradients and quadrupole couplings", "method": {"name": "r²SCAN", "program": "dft", "known_error": "In our tests on 74 crystals, 83 quadrupole couplings of various elements lay typically 10% from the measured ones, and within 25% four times in five, though small ones can be far off."}, "notes": ["The gradients are for atoms at rest. Vzz is the tensor's principal value of largest size. A coupling is the size of eQVzz/h, for the isotope's tabulated quadrupole moment Q (Stone, IAEA, INDC(NDS)-0833, 2021).", "The remaining notes are on the crystal's structure and ground state.", "The gap in r²SCAN is typically 20 to 30% too narrow, by our tests."], "caution": "The crystal's structure or ground state is in some doubt; see the notes after the results.", "structure": {"cell": {"a": 7.483}, "sites": [["Zn", "4a", 0, 0, 0], ["N", "8c", 0.3232, 0.3232, 0.3232], ["O", "24d", 0.0561, 0.7081, 0.3173]], "relaxed_in": "r²SCAN", "starting_structure": "a calculated one from the Materials Project"}, "values": {"sites": {"Zn": {"Vzz_1e21_V_per_m2": -1.21, "asymmetry": 0.0, "isotope": "67Zn", "quadrupole_coupling_size_MHz": 3.58, "highest_NQR_line_MHz": 1.07}, "N": {"Vzz_1e21_V_per_m2": -0.83, "asymmetry": 0.0, "Vzz_axis": "along ⟨111⟩", "isotope": "14N", "quadrupole_coupling_size_MHz": 0.408, "highest_NQR_line_MHz": 0.306}, "O": {"Vzz_1e21_V_per_m2": 21.6, "asymmetry": 0.63, "isotope": "17O", "quadrupole_coupling_size_MHz": 13.4, "highest_NQR_line_MHz": 3.76}}}, "ground_state": {"method": "r²SCAN", "program": "dft", "energy_above_hull_meV_per_atom": 6, "magnetic_order": "none"}, "notes_on_the_results": {"notes": ["Among the atoms of N, Vzz lies along 4 different directions.", "By Löwdin's projections, N's p orbital along the axis of Vzz holds 1.15 electrons, and the two across it 0.98 each on average. These counts move charge from anions to cations, so they compare only between sites with like neighbours, and to about 0.03 electron. In our tests an imbalance of under 0.2 electron followed the gradient poorly.", "The remaining notes are on the crystal's structure and ground state.", "The crystal lies 6 meV per atom above another structure of this formula, one built by analogy with a form of CoN₂O₆, in space group R-3."]}, "run_times": {"this_property": ["r²SCAN single point with electric field gradients (36 atoms, 5×5×5 k-mesh): 7 s on 16 vCPUs (AMD EPYC).", "r²SCAN single point (36 atoms, 5×5×5 k-mesh): 10 s on 16 vCPUs (AMD EPYC).", "Together these used 4.5 vCPU-minutes."]}}